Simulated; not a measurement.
{"formula": "IrO2", "space_group": "P4_2/mnm", "property": "relaxed structure and ground state", "method": {"name": "PBE0", "program": "dft", "in_general": "The crystal is relaxed with density functional theory in a plane-wave PAW code, using PBE0, a hybrid functional with a quarter of exact exchange, with spin. DFT starts from a learned potential's guess (PET-MAD or PET-OMat) where that lies near the starting structure, and from the starting structure too where the guess goes far. A few collinear magnetic orders are tried wherever a moment survives, and the relaxation keeps the starting symmetry unless such an order lowers it. All this is at 0 K, for perfectly ordered crystals, without zero-point energy, spin–orbit coupling, a Hubbard U or long-range dispersion forces. Here r²SCAN relaxes each crystal first and searches its magnetic orders. PBE0 then relaxes it again on a coarser k-mesh, and its energy is corrected to the usual mesh by the change that r²SCAN shows between the two. In HSE06, where we tested it, that leaves an error of about 2 meV per atom in an insulator, and up to 20 in a metal. Where both functionals give a crystal no moments and a gap of over 0.15 eV, and r²SCAN shows that the coarser mesh displaces its structure, that is corrected in the same way."}, "notes": ["PBE0 began from r²SCAN's result, and ran on a coarser k-mesh. Its energy is corrected to the usual mesh by the change that r²SCAN shows between the two, which in a metal leaves it uncertain by 5 to 20 meV per atom."], "values": {"volume_Å3_per_atom": 10.45, "density_g_per_cm3": 11.87, "formation_energy_eV_per_atom": -0.772, "band_gap_eV": 0.0, "magnetic_order": "ferromagnetic", "net_spin_moment_μB_per_formula_unit": 0.25, "largest_atomic_spin_moment_μB": 0.11}, "structure": {"cell": {"a": 4.47, "c": 3.138}, "sites": [["Ir", "2a", 0, 0, 0], ["O", "4f", 0.3083, 0.3083, 0]], "relaxed_in": "PBE0", "starting_structure": "a measured one from the Crystallography Open Database", "before_relaxation": {"space_group": "P4_2/mnm", "cell": {"a": 4.505, "c": 3.159}, "sites": [["Ir", "2a", 0, 0, 0], ["O", "4f", 0.3077, 0.3077, 0]]}}, "measured": ["Measured at an unlisted temperature: a = 4.505 Å and c = 3.159 Å (Bolzan et al., Acta Crystallographica B, 1997; COD 2101854). The relaxed volume is 2.2% smaller. In the measured cell, the relaxed fractional coordinates put every atom within 0.01 Å of its measured place."], "notes_on_the_results": {"notes": ["Relaxed IrO₂: space group P4_2/mnm, 6 atoms in the primitive cell, 10.45 Å³ per atom, 11.87 g/cm³", "Neighbours: Ir has 6 O (2 at 1.95 and 4 at 1.98 Å) [IrO₆ octahedron, angles 75 to 105°]. O has 3 Ir (1 at 1.95 and 2 at 1.98 Å). The shortest Ir–Ir distance is 3.14 Å.", "Formation energy: −0.772 eV per atom, from fcc Ir (space group Fm-3m) and O₂ molecules.", "Magnetism: ferromagnetic, with a net moment of 0.25 μB per formula unit (μ₀M = 0.094 T). The moments within atomic spheres, whose radii are about 0.4 of each atom's shortest bond and so grow with it, are Ir 0.11, O 0.05 μB. r²SCAN gives smaller moments or none. These came from a start with parallel high spins in PBE0, which ended 6 meV per atom below its run from r²SCAN's state, before any atom moved. Opposed spins of that size weren't tried, so they may lie lower.", "The d or f electrons can settle in several states. Started from orbitals that a U had ordered, they end 6 meV per atom lower than from the usual start, before PBE0 moves any atom, and that state is given. The U itself isn't in the result. In a metal so small a difference may come from the coarse k-mesh, so the other state may be the lower.", "r²SCAN had relaxed the crystal to 10.61 Å³ per atom.", "Band gap (PBE0): none, so it is a metal."]}, "run_times": {"this_calculation": ["r²SCAN single point, 18 runs: from 3 s (6 atoms, 300 k-points, light settings) to 25 s (12 atoms, 160 k-points, spin-polarised, light settings) on 4 vCPUs, summing to 2.4 min.", "r²SCAN single point (12 atoms, 192 k-points, spin-polarised, light settings): 5 s on 16 vCPUs (AMD EPYC).", "r²SCAN relaxation, 2 runs (6 atoms, 588 k-points, spin-polarised): 7 s (5 steps) and 7 s (6 steps) on 16 vCPUs (AMD EPYC).", "r²SCAN single point (6 atoms, 300 k-points, spin-polarised, light settings): 13 s on 4 vCPUs (AMD EPYC).", "r²SCAN+U single point, 23 runs: from 4 s (6 atoms, 175 k-points, spin-polarised) to 15 s (6 atoms, 1,408 k-points, spin-polarised) on 4 vCPUs, summing to 2.4 min.", "r²SCAN+U single point, 2 runs (12 atoms, spin-polarised): 5 s (192 k-points, light settings) and 11 s (704 k-points) on 16 vCPUs (AMD EPYC).", "r²SCAN+U search for the lowest filling of the orbitals, 2 runs (spin-polarised, light settings): 7 s (12 atoms, 30 k-points) and 8 s (6 atoms, 54 k-points) on 4 vCPUs (AMD EPYC).", "PBE0 single point, 4 runs (6 atoms, 250 k-points): from 17 s to 66 s (spin-polarised) on 16 vCPUs, summing to 3.2 min.", "PBEsol+U single point (6 atoms, 54 k-points, spin-polarised): 3 s on 4 vCPUs (AMD EPYC).", "PBE0 relaxation, with its SCF unconverged (6 atoms, 250 k-points, spin-polarised): 20 s on 16 vCPUs (Intel Xeon).", "PBE0 relaxation, 2 runs (6 atoms, 250 k-points, 4 steps): 37 s and 1.9 min (spin-polarised) on 16 vCPUs.", "Together these used 2.1 vCPU-hours."]}}